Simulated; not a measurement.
{"title": "Diffusion of Re through hexagonal NbN, by Nb vacancies", "series": ["Guests in hexagonal NbN, on the Nb site", "Re in conducting nitrides, on a metal's site"], "method": "Plane-wave PAW DFT in our DFT code, in a neutral periodic cell of the ideal crystal, of fixed size, at 0 K, with no zero-point energy or spin–orbit coupling. The learned potential PET-OMat-S 1.0 proposed starting structures, and gives none of the values. r²SCAN relaxed them with quicker settings: a 2×2×2 k-mesh, a smearing of 0.2 eV, coarser grids, larger cores for a host's late metals, and plane waves that fade out around 390 eV. r²SCAN's energies are single points at those structures, on a 6×6×6 mesh (interpolated from a coarser one) with that cutoff at 510 eV and a search for lower electronic and magnetic states, and are extrapolated from a smearing of 0.1 eV to none. PBEsol, RPBE and optB86b-vdW gave single points on the coarse mesh, with spin only where r²SCAN has moments and with those structures stretched to each one's own lattice, and take r²SCAN's correction for the mesh.", "search": "The potential found 10 forms and tried 51 paths between them. r²SCAN then made 9 relaxations, screened the saddles that could matter by single points, and made 6 climbing-image elastic bands, from bent starts. No saddle's vibrations were calculated. The search allows one vacancy, within 5.2 Å of the guest, and at most one host atom on a wrong site, so it leaves out clusters of vacancies. This is diffusion through the perfect lattice, while in a real film grain boundaries are often much faster.", "definitions": "The migration barrier is the highest saddle of the lowest path found on which the guest can travel without end, over the defect's lowest form. The pair has to travel as a whole, so the vacancy must also get round the guest, or leave it and come back. A binding energy is positive where the two attract. The activation energies are the highest saddle over the lone guest on its site, with and without the cost of making the vacancy, and hold at low temperature while few guests are paired. But where a vacancy costs less than the binding energy, most guests on these sites are paired in equilibrium, so the one with equilibrium vacancies counts from the pair, and equals the migration barrier. Clusters aren't allowed for. A guest that prefers another sort of site has to pay that difference too. A removed host atom goes to a reservoir at either of two limits. Each is where the host meets that pure element (body-centred cubic Nb; N₂ gas) or, if that comes first, where the other element's vacancies cost nothing. Each method has its own limits, which are named as in r²SCAN. These are outer bounds, which ignore antisites, the host's other compounds and any that the guest would form. A relaxation volume is by how much the defect would swell the crystal at a fixed shape (which the bulk modulus also assumes), and directions are on the conventional cell's three axes.", "known_errors": "Against measurements, the main method's activation energies with equilibrium vacancies, taken at a pure element's chemical potential or midway between the two and not at these records' narrower limits, were 51% off on average (2.25 eV, and at worst 101% too high, for Mo in MoSi₂) for 10 cases in TiC, ZrC, NbC, NiAl, MoSi₂, TiSi₂, CoSi₂ and TiN, and 9 were too high. That misses our mark for the values. The other functionals erred alike. The cell's size and the search's limits explain a part. The rest, which wasn't tested, is probably that real samples are off stoichiometry, and diffuse by clusters of defects or along boundaries. So diffusion in a real film may be many decades faster. The barrier wasn't checked apart from the other terms. In tests, a final mesh 1.6 times as dense moved 9 barriers by 0.01 eV on average (0.4% of their size, and 0.03 eV at most), and 21 vacancies' formation energies by 0.03 eV on average (1.4% of their size, and 0.13 eV at most). Cells of twice the size moved 14 barriers by 0.09 eV on average (3.0% of their size, and 0.39 eV at most), and 12 vacancies' formation energies by 0.07 eV on average (2.3% of their size, and 0.29 eV at most). VASP in our DFT code's place moved 7 barriers by 0.01 eV on average (0.3% of their size, and 0.02 eV at most), and 4 vacancies' formation energies by 0.01 eV on average (0.3% of their size, and 0.02 eV at most). The search can miss a lower path or form. Of 53 routes that a test searched again, twice as hard and with other potentials, 4 ended with a saddle or a resting form over 0.1 eV lower, and 2 with one that much higher, by up to 23% of the barrier. Binding energies are less sure in proportion. The denser mesh moved 7 of them by 0.03 eV on average (9% of their size, and 0.06 eV at most), and the larger cells moved 10 by 0.04 eV (10%, and 0.14 eV at most).", "host": {"name": "hexagonal NbN", "structure": "WC type", "space_group": "P-6m2 (187)", "r²SCAN lattice constants, Å": [2.953, 2.953, 2.876], "r²SCAN bulk modulus, GPa": 332, "supercell": "128 sites, at least 11.5 Å from their images", "formation energy, eV per atom": {"r²SCAN": -1.33, "PBEsol": -1.33, "RPBE": -0.95, "optB86b-vdW": -1.34}, "r²SCAN mean Bader charges, e": {"Nb": 1.59, "N": -1.59}, "r²SCAN chemical potentials, in eV from the pure elements'": {"Nb-rich": {"Nb": 0.0, "N": -2.66}, "N-rich": {"Nb": -2.66, "N": 0.0}}}, "values": {"migration barrier, eV": {"r²SCAN": 3.17, "PBEsol": 3.19, "RPBE": 2.99, "optB86b-vdW": 3.12}, "vacancy's formation energy, eV": {"against pure Nb": {"r²SCAN": 3.69, "PBEsol": 3.69, "RPBE": 3.07, "optB86b-vdW": 3.71}, "Nb-rich": {"r²SCAN": 3.69, "PBEsol": 3.69, "RPBE": 3.07, "optB86b-vdW": 3.71}, "N-rich": {"r²SCAN": 1.03, "PBEsol": 1.03, "RPBE": 1.17, "optB86b-vdW": 1.04}}, "activation energy with equilibrium vacancies, eV": {"Nb-rich": {"r²SCAN": 6.69, "PBEsol": 6.73, "RPBE": 5.94, "optB86b-vdW": 6.69}, "N-rich": {"r²SCAN": 4.04, "PBEsol": 4.07, "RPBE": 4.03, "optB86b-vdW": 4.02}}, "binding energy of the lowest pair, eV": {"r²SCAN": 0.16, "PBEsol": 0.14, "RPBE": 0.13, "optB86b-vdW": 0.15}, "activation energy at a fixed concentration of vacancies, eV": {"r²SCAN": 3.0, "PBEsol": 3.05, "RPBE": 2.86, "optB86b-vdW": 2.98}, "r²SCAN binding energy of a pair 5.11 Å apart, partly with the quicker settings, eV": -0.01, "the path's highest hop that moves the guest": {"in which": "the guest moves 1.38 Å", "its top over the lowest pair, eV": {"r²SCAN": 1.63, "PBEsol": 1.48, "RPBE": 1.35, "optB86b-vdW": 1.47}}, "directions": "That barrier is for travel along [0 0 1] or any equivalent. A vacancy that goes further than 5.2 Å from the guest wasn't tried, and might open more directions at that barrier.", "migration barrier in all three dimensions (an upper bound), eV": {"r²SCAN": 3.42, "PBEsol": 3.44, "RPBE": 3.11, "optB86b-vdW": 3.31}, "agreement": "r²SCAN, PBEsol, RPBE and optB86b-vdW put the migration barrier from 2.99 to 3.19 eV, a spread of 6% of r²SCAN's value."}, "rates": {"about": "Each is log₁₀ of a rate in s⁻¹, as ν exp(−E/kT) with that functional's energy. ν is 4.5 THz, the frequency in a sine-shaped well of the limiting hop's r²SCAN height, length and mass. That leaves out the entropy and the number of equivalent hops, which can add two or more decades, and an error of 0.1 eV is 0.75 decades at 400 °C.", "one pair's passages over the highest saddle": {"100 °C": {"r²SCAN": -30.1, "PBEsol": -30.4, "RPBE": -27.8, "optB86b-vdW": -29.5}, "400 °C": {"r²SCAN": -11.1, "PBEsol": -11.2, "RPBE": -9.8, "optB86b-vdW": -10.7}, "800 °C": {"r²SCAN": -2.2, "PBEsol": -2.3, "RPBE": -1.4, "optB86b-vdW": -2.0}}}, "the lowest form, in r²SCAN": {"form": "The guest is on a site of Nb, 0.02 Å from its centre. Empty site: Nb (3.0 Å from the guest).", "guest's nearest atoms' distances, Å": {"N": [2.18, 2.18, 2.18, 2.18, 2.21, 2.21]}, "guest's Bader charge, e": 1.13, "guest's Bader volume, Å³": 13.7, "guest's moment, μB": 0.0, "relaxation volume, Å³": -7.2, "atoms around the guest (x y z from it, Å)": "N 1.39 -0.84 1.45; N 1.39 -0.84 -1.45; N 0.02 1.67 1.40; N 0.02 1.67 -1.40; N -1.46 -0.85 1.42; N -1.46 -0.85 -1.42; Nb 0.02 -0.01 2.87; Nb 0.02 -0.01 -2.87; Nb 1.49 -2.47 0.00; Nb 1.51 2.48 0.00; Nb -2.92 0.00 0.00; Nb -1.45 2.55 0.00; Nb -1.45 -2.55 0.00"}, "the highest saddle, in r²SCAN": {"on a hop in which": "an atom of Nb moves 2.87 Å", "that atom's nearest atoms' distances, Å": {"N": [1.97, 2.0, 2.4, 2.47], "Nb": [2.52]}, "guest's nearest atoms' distances, Å": {"N": [2.1, 2.14, 2.18, 2.21, 2.21, 2.21]}, "guest's Bader charge, e": 1.17, "guest's Bader volume, Å³": 13.3, "guest's moment, μB": 0.04, "relaxation volume, Å³": -4.0, "atoms around the guest (x y z from it, Å)": "N 1.43 -0.90 1.25; N -1.46 -0.84 1.31; N -1.43 -0.82 -1.43; N 0.02 1.69 -1.42; N 0.07 1.72 1.39; N 1.49 -0.82 -1.42; Nb 0.03 0.01 -2.89; Nb -1.45 -2.52 -0.02; Nb -2.92 0.01 -0.01; Nb -1.43 2.56 0.00; Nb 1.50 -2.55 -0.03; Nb 2.97 0.00 0.06; Nb 1.49 2.58 -0.01; Nb 1.37 0.25 2.89"}, "path": {"about": "Energies here are r²SCAN's with the quicker settings, over form A, which is the lowest with the final ones. These hops can be repeated without end, and each round advances the guest by 2.88 Å along [0 0 1] on average.", "forms": {"A": {"energy, eV": 0.0, "form": "The guest is on a site of Nb, 0.02 Å from its centre. Empty site: Nb (3.0 Å from the guest)."}, "B": {"energy, eV": -0.01, "form": "The guest is on a site of Nb, 0.02 Å from its centre. Empty site: Nb (4.1 Å from the guest)."}, "C": {"energy, eV": 0.1, "form": "The guest is on a site of Nb, 0.06 Å from its centre. Empty site: Nb (2.8 Å from the guest)."}, "D": {"energy, eV": 0.24, "form": "The guest lies off the sites, 1.44 Å from the nearest. Empty sites: Nb (1.4 Å from the guest), Nb (1.4 Å from the guest)."}, "E": {"energy, eV": 1.75, "form": "The guest is on a site of Nb, 0.02 Å from its centre. Empty or shared sites: Nb (3.0 Å from the guest), Nb (4.1 Å from the guest). An atom of Nb (3.3 Å from the guest) lies off the sites, 1.96 Å from an atom of N."}}, "hops": [{"from": "B", "to": "C", "in which": "an atom of Nb moves 2.87 Å", "top, eV": 3.14}, {"from": "C", "to": "D", "in which": "the guest moves 1.38 Å", "top, eV": 1.64}, {"from": "D", "to": "C", "in which": "the guest moves 1.38 Å", "top, eV": 1.64}, {"from": "C", "to": "B", "in which": "an atom of Nb moves 2.87 Å", "top, eV": 3.14}, {"from": "B", "to": "E", "in which": "an atom of Nb moves 1.33 Å", "top, eV": 1.89}, {"from": "E", "to": "A", "in which": "an atom of Nb moves 1.28 Å", "top, eV": 1.86}, {"from": "A", "to": "E", "in which": "an atom of Nb moves 1.28 Å", "top, eV": 1.86}, {"from": "E", "to": "B", "in which": "an atom of Nb moves 1.33 Å", "top, eV": 1.89}]}, "run_times": ["r²SCAN relaxation of the perfect supercell, in our DFT code (128 atoms): 78 s on 16 vCPUs (AMD EPYC).", "r²SCAN single points at the full cutoff, on the fine mesh with a search for lower electronic states, and on the coarse mesh, in our DFT code, 2 runs (127 to 128 atoms): 542 to 914 s each on 16 vCPUs (AMD EPYC).", "single points in PBEsol, RPBE, optB86b-vdW, in our DFT code, 2 runs (127 to 128 atoms): 111 to 141 s each on 8 vCPUs (AMD EPYC).", "relaxations of a reference crystal or molecule in each functional, in our DFT code, 8 runs (1 to 2 atoms): 7 to 19 s each on 8 vCPUs (AMD EPYC).", "a search for forms and paths with the learned potential PET-OMat-S 1.0, which only proposes structures (127 atoms): 1,226 s on 8 vCPUs (AMD EPYC).", "a stretch of the search for the lowest path, which is many r²SCAN relaxations and elastic bands, in our DFT code (127 atoms): 561 s on one H100.", "r²SCAN single points at the full cutoff, on the fine mesh with a search for lower electronic states, and on the coarse mesh, in our DFT code, 6 runs (127 to 128 atoms): 31 to 95 s each on one H100.", "single points in PBEsol, RPBE, optB86b-vdW, in our DFT code, 2 runs (127 to 128 atoms): 13 to 104 s each on one H100.", "a search for single sites' forms with the learned potential PET-OMat-S 1.0, which only proposes structures, 2 runs (127 to 128 atoms): 58 to 329 s each on 4 vCPUs (AMD EPYC, Intel Xeon).", "r²SCAN relaxations of one site, in our DFT code, 2 runs (127 to 128 atoms): 106 to 215 s each on 8 vCPUs (AMD EPYC, AMD EPYC 9755)."]}